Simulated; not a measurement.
{"material": "Zn₀.₉₃₇₅Cd₀.₀₆₂₅S₀.₃₇₅Se₀.₆₂₅/GaAs on GaAs(110)", "family": "junctions between semiconductors of different families", "design": {"substrate": "GaAs", "face": "110", "first": "Zn0.9375Cd0.0625S0.375Se0.625", "second": "GaAs"}, "junction": "Zn₀.₉₃₇₅Cd₀.₀₆₂₅S₀.₃₇₅Se₀.₆₂₅/GaAs on GaAs(110)", "substrate": "GaAs", "face": "110", "method": "VASP. Each layer is strained to the substrate's lattice and relaxed in r²SCAN+rVV10. Its band edges are HSE06's, plus the shift that spin–orbit coupling gives the valence edge in r²SCAN. A superlattice of the two, relaxed in r²SCAN, lines them up. An alloy's conduction edge is the centre of its lowest unfolded valley. Its valence edge comes from the centre of its cell's three top levels, split again by the standard three-band formula, with its parents' calculated splitting under this strain and the cell's own strength of spin–orbit coupling.", "check_against_measurements": {"summary": "Against 14 measured junctions between families, the barrier for holes missed by 0.38 eV on average and by up to 0.75. Ten have germanium or its tin alloy as one side, six of them from one laboratory, and all ten steps came out too large in size. Only two join a III–V to a II–VI, and both came out about 0.2 eV too small. The other two, with silicon and copper chloride, came out 0.6 eV too small, and silicon-rich layers were left out of these rules after that was seen. Ten were measured on (001), where the offset depends on the interface's make-up, and all were calculated on (110). Barriers for electrons missed by 0.34 on average, their changes were no better than predicting none, and the gaps weren't scored.", "properties": {"barrier for holes": {"bar": "missed, with values 0.38 eV off on average against a bar of 0.34, though its error in a change is 0.17 where predicting no change has 0.49", "least_change_taken_as_resolved": "0.65 eV"}}, "failed": {"barrier for electrons": "an error in a change of 0.34 eV, against a bar of 0.17 and 0.33 for predicting no change"}}, "limits": "The atoms are at rest and the interfaces abrupt. Each layer is taken as coherent and uniform, whether or not it could be grown so. This method's gaps are mostly too small, by up to about 0.3 eV in cubic III–V compounds, 0.5 in cubic II–VI ones and 0.9 in ZnO, so it can close a narrow gap that is really open. Real interfaces between families mix and dope each other, which is left out. Against the centre of the top levels in cells of 256 atoms, in r²SCAN without spin–orbit coupling, an alloy's valence edge was mostly within 0.04 eV, but up to 0.12 too low in alloys of very unlike anions, whose highest, partly localised level lay up to 0.18 above it. The small cell also mixes the valleys, so the conduction edge can lie 0.3 eV above the cell's lowest level, and is then uncertain by about 0.1.", "definition": "A barrier is the step in energy that a carrier meets in passing from the first layer into the second, as the mean of the superlattice's two interfaces. For electrons it is the second layer's conduction edge less the first's, and for holes the first layer's valence edge less the second's.", "barriers_eV": {"HSE06": {"electrons": 0.031, "holes": -1.05}, "HSE06 with spin–orbit coupling": {"electrons": 0.031, "holes": -1.097}}, "alignment_as_calculated": "of type II, with electrons in the first layer and holes in the second, whose edges lie 1.27 eV apart, though its smaller barrier is near enough to zero for the method's error to change the type", "first_layer": {"material": "Zn0.9375Cd0.0625S0.375Se0.625", "cell": "one special quasirandom structure of 32 atoms", "unstrained_a_by_Vegards_law_A": 5.574, "mean_strain_in_plane_percent": 1.38, "strain_along_growth_axis_percent": -1.03, "mean_tensile_stress_in_plane_GPa": 1.9, "mean_bond_lengths_A": {"Cd–S": 2.516, "Cd–Se": 2.602, "Zn–S": 2.364, "Zn–Se": 2.454}, "band_gap_eV": {"HSE06": 2.432, "HSE06 with spin–orbit coupling": 2.37}, "HSE06_valleys_above_conduction_edge_eV": {"Γ": [0.0], "L": [1.23, 1.22, 1.4, 1.4], "X": [1.44, 1.44, 1.41], "Δ": [1.56, 1.56, 1.54]}, "splitting_of_top_two_valence_bands_from_its_parents_under_this_strain_eV": 0.102, "small_cells_own_highest_level_above_the_valence_edge_eV": 0.0, "structure_before_relaxing": {"cell_A": [[7.992, 0.0, 0.0], [0.0, 11.302, 0.0], [0.0, 0.0, 7.818]], "symbols": ["Zn", "S", "Zn", "Se", "Zn", "S", "Zn", "Se", "Zn", "S", "Zn", "S", "Zn", "Se", "Cd", "Se", "Zn", "S", "Zn", "Se", "Zn", "Se", "Zn", "Se", "Zn", "Se", "Zn", "S", "Zn", "Se", "Zn", "Se"], "positions_A": [[0.0, 0.0, 0.977], [0.0, 1.413, 2.932], [1.998, 2.826, 2.932], [1.998, 4.238, 0.977], [0.0, 0.0, 4.886], [0.0, 1.413, 6.841], [1.998, 2.826, 6.841], [1.998, 4.238, 4.886], [0.0, 5.651, 0.977], [0.0, 7.064, 2.932], [1.998, 8.476, 2.932], [1.998, 9.889, 0.977], [0.0, 5.651, 4.886], [0.0, 7.064, 6.841], [1.998, 8.476, 6.841], [1.998, 9.889, 4.886], [3.996, 0.0, 0.977], [3.996, 1.413, 2.932], [5.994, 2.826, 2.932], [5.994, 4.238, 0.977], [3.996, 0.0, 4.886], [3.996, 1.413, 6.841], [5.994, 2.826, 6.841], [5.994, 4.238, 4.886], [3.996, 5.651, 0.977], [3.996, 7.064, 2.932], [5.994, 8.476, 2.932], [5.994, 9.889, 0.977], [3.996, 5.651, 4.886], [3.996, 7.064, 6.841], [5.994, 8.476, 6.841], [5.994, 9.889, 4.886]]}, "structure_after_relaxing": {"cell_A": [[7.992, 0.0, 0.0], [0.0, 11.302, 0.0], [0.0, 0.0, 7.802]], "symbols": ["Zn", "S", "Zn", "Se", "Zn", "S", "Zn", "Se", "Zn", "S", "Zn", "S", "Zn", "Se", "Cd", "Se", "Zn", "S", "Zn", "Se", "Zn", "Se", "Zn", "Se", "Zn", "Se", "Zn", "S", "Zn", "Se", "Zn", "Se"], "positions_A": [[-0.019, 0.017, 1.0], [-0.013, 1.416, 2.904], [1.993, 2.697, 2.915], [1.976, 4.214, 0.996], [-0.025, 0.121, 4.86], [-0.004, 1.384, 6.852], [1.922, 2.756, 6.836], [1.977, 4.209, 4.854], [-0.017, 5.653, 1.062], [-0.0, 7.107, 2.906], [1.921, 8.493, 2.86], [1.977, 10.043, 1.101], [-0.018, 5.669, 4.784], [-0.102, 7.01, 6.836], [2.007, 8.54, 6.886], [1.977, 10.03, 4.757], [4.014, -0.045, 1.058], [4.006, 1.418, 2.9], [5.995, 2.687, 2.913], [6.015, 4.188, 1.006], [4.02, 0.06, 4.796], [3.996, 1.395, 6.851], [6.066, 2.753, 6.838], [6.016, 4.18, 4.844], [4.011, 5.584, 1.002], [3.99, 7.116, 2.908], [6.064, 8.485, 2.862], [6.014, 9.943, 1.002], [4.014, 5.6, 4.845], [4.111, 7.009, 6.837], [6.004, 8.564, 6.9], [6.014, 9.932, 4.858]]}}, "second_layer": {"material": "GaAs", "cell": "four atoms", "unstrained_a_by_Vegards_law_A": 5.651, "mean_strain_in_plane_percent": 0.0, "strain_along_growth_axis_percent": -0.0, "mean_tensile_stress_in_plane_GPa": -0.0, "mean_bond_lengths_A": {"Ga–As": 2.447}, "band_gap_eV": {"HSE06": 1.412, "HSE06 with spin–orbit coupling": 1.304}, "HSE06_valleys_above_conduction_edge_eV": {"Γ": [-0.0], "L": [0.35, 0.35, 0.35, 0.35], "Δ": [0.62, 0.62, 0.62], "X": [0.65, 0.65, 0.65]}, "r2SCAN_splitting_of_top_two_valence_bands_eV": 0.0, "structure_before_relaxing": {"cell_A": [[3.996, 0.0, 0.0], [0.0, 5.651, 0.0], [0.0, 0.0, 3.996]], "symbols": ["Ga", "As", "Ga", "As"], "positions_A": [[0.0, 0.0, 0.999], [0.0, 1.413, 2.997], [1.998, 2.826, 2.997], [1.998, 4.238, 0.999]]}, "structure_after_relaxing": {"cell_A": [[3.996, 0.0, 0.0], [0.0, 5.651, 0.0], [0.0, 0.0, 3.996]], "symbols": ["Ga", "As", "Ga", "As"], "positions_A": [[0.0, 0.0, 0.999], [0.0, 1.413, 2.997], [1.998, 2.826, 2.997], [1.998, 4.238, 0.999]]}}, "superlattice_before_relaxing": {"cell_A": [[7.992, 0.0, 0.0], [0.0, 11.302, 0.0], [0.0, 0.0, 31.587]], "symbols": ["Zn", "S", "Zn", "Se", "Zn", "S", "Zn", "Se", "Zn", "S", "Zn", "S", "Zn", "Se", "Cd", "Se", "Zn", "S", "Zn", "Se", "Zn", "Se", "Zn", "Se", "Zn", "Se", "Zn", "S", "Zn", "Se", "Zn", "Se", "Zn", "S", "Zn", "Se", "Zn", "S", "Zn", "Se", "Zn", "S", "Zn", "S", "Zn", "Se", "Cd", "Se", "Zn", "S", "Zn", "Se", "Zn", "Se", "Zn", "Se", "Zn", "Se", "Zn", "S", "Zn", "Se", "Zn", "Se", "Ga", "As", "Ga", "As", "Ga", "As", "Ga", "As", "Ga", "As", "Ga", "As", "Ga", "As", "Ga", "As", "Ga", "As", "Ga", "As", "Ga", "As", "Ga", "As", "Ga", "As", "Ga", "As", "Ga", "As", "Ga", "As", "Ga", "As", "Ga", "As", "Ga", "As", "Ga", "As", "Ga", "As", "Ga", "As", "Ga", "As", "Ga", "As", "Ga", "As", "Ga", "As", "Ga", "As", "Ga", "As", "Ga", "As", "Ga", "As", "Ga", "As", "Ga", "As"], "positions_A": [[7.973, 0.017, 1.0], [7.979, 1.416, 2.904], [1.993, 2.697, 2.915], [1.976, 4.214, 0.996], [7.967, 0.121, 4.86], [7.988, 1.384, 6.852], [1.922, 2.756, 6.836], [1.977, 4.209, 4.854], [7.975, 5.653, 1.062], [7.991, 7.107, 2.906], [1.921, 8.493, 2.86], [1.977, 10.043, 1.101], [7.973, 5.669, 4.784], [7.89, 7.01, 6.836], [2.007, 8.54, 6.886], [1.977, 10.03, 4.757], [4.014, 11.257, 1.058], [4.006, 1.418, 2.9], [5.995, 2.687, 2.913], [6.015, 4.188, 1.006], [4.02, 0.06, 4.796], [3.996, 1.395, 6.851], [6.066, 2.753, 6.838], [6.016, 4.18, 4.844], [4.011, 5.584, 1.002], [3.99, 7.116, 2.908], [6.064, 8.485, 2.862], [6.014, 9.943, 1.002], [4.014, 5.6, 4.845], [4.111, 7.009, 6.837], [6.004, 8.564, 6.9], [6.014, 9.932, 4.858], [7.973, 0.017, 8.802], [7.979, 1.416, 10.706], [1.993, 2.697, 10.716], [1.976, 4.214, 8.798], [7.967, 0.121, 12.662], [7.988, 1.384, 14.654], [1.922, 2.756, 14.638], [1.977, 4.209, 12.656], [7.975, 5.653, 8.863], [7.991, 7.107, 10.708], [1.921, 8.493, 10.662], [1.977, 10.043, 8.903], [7.973, 5.669, 12.586], [7.89, 7.01, 14.638], [2.007, 8.54, 14.688], [1.977, 10.03, 12.559], [4.014, 11.257, 8.859], [4.006, 1.418, 10.702], [5.995, 2.687, 10.715], [6.015, 4.188, 8.808], [4.02, 0.06, 12.598], [3.996, 1.395, 14.653], [6.066, 2.753, 14.64], [6.016, 4.18, 12.646], [4.011, 5.584, 8.803], [3.99, 7.116, 10.71], [6.064, 8.485, 10.663], [6.014, 9.943, 8.803], [4.014, 5.6, 12.647], [4.111, 7.009, 14.638], [6.004, 8.564, 14.702], [6.014, 9.932, 12.66], [0.0, 0.0, 16.603], [0.0, 1.413, 18.6], [1.998, 2.826, 18.6], [1.998, 4.238, 16.603], [0.0, 0.0, 20.598], [0.0, 1.413, 22.596], [1.998, 2.826, 22.596], [1.998, 4.238, 20.598], [0.0, 0.0, 24.594], [0.0, 1.413, 26.592], [1.998, 2.826, 26.592], [1.998, 4.238, 24.594], [0.0, 0.0, 28.59], [0.0, 1.413, 30.588], [1.998, 2.826, 30.588], [1.998, 4.238, 28.59], [0.0, 5.651, 16.603], [0.0, 7.064, 18.6], [1.998, 8.476, 18.6], [1.998, 9.889, 16.603], [0.0, 5.651, 20.598], [0.0, 7.064, 22.596], [1.998, 8.476, 22.596], [1.998, 9.889, 20.598], [0.0, 5.651, 24.594], [0.0, 7.064, 26.592], [1.998, 8.476, 26.592], [1.998, 9.889, 24.594], [0.0, 5.651, 28.59], [0.0, 7.064, 30.588], [1.998, 8.476, 30.588], [1.998, 9.889, 28.59], [3.996, 0.0, 16.603], [3.996, 1.413, 18.6], [5.994, 2.826, 18.6], [5.994, 4.238, 16.603], [3.996, 0.0, 20.598], [3.996, 1.413, 22.596], [5.994, 2.826, 22.596], [5.994, 4.238, 20.598], [3.996, 0.0, 24.594], [3.996, 1.413, 26.592], [5.994, 2.826, 26.592], [5.994, 4.238, 24.594], [3.996, 0.0, 28.59], [3.996, 1.413, 30.588], [5.994, 2.826, 30.588], [5.994, 4.238, 28.59], [3.996, 5.651, 16.603], [3.996, 7.064, 18.6], [5.994, 8.476, 18.6], [5.994, 9.889, 16.603], [3.996, 5.651, 20.598], [3.996, 7.064, 22.596], [5.994, 8.476, 22.596], [5.994, 9.889, 20.598], [3.996, 5.651, 24.594], [3.996, 7.064, 26.592], [5.994, 8.476, 26.592], [5.994, 9.889, 24.594], [3.996, 5.651, 28.59], [3.996, 7.064, 30.588], [5.994, 8.476, 30.588], [5.994, 9.889, 28.59]]}, "superlattice_after_relaxing": {"cell_A": [[7.992, 0.0, 0.0], [0.0, 11.302, 0.0], [0.0, 0.0, 31.587]], "symbols": ["Zn", "S", "Zn", "Se", "Zn", "S", "Zn", "Se", "Zn", "S", "Zn", "S", "Zn", "Se", "Cd", "Se", "Zn", "S", "Zn", "Se", "Zn", "Se", "Zn", "Se", "Zn", "Se", "Zn", "S", "Zn", "Se", "Zn", "Se", "Zn", "S", "Zn", "Se", "Zn", "S", "Zn", "Se", "Zn", "S", "Zn", "S", "Zn", "Se", "Cd", "Se", "Zn", "S", "Zn", "Se", "Zn", "Se", "Zn", "Se", "Zn", "Se", "Zn", "S", "Zn", "Se", "Zn", "Se", "Ga", "As", "Ga", "As", "Ga", "As", "Ga", "As", "Ga", "As", "Ga", "As", "Ga", "As", "Ga", "As", "Ga", "As", "Ga", "As", "Ga", "As", "Ga", "As", "Ga", "As", "Ga", "As", "Ga", "As", "Ga", "As", "Ga", "As", "Ga", "As", "Ga", "As", "Ga", "As", "Ga", "As", "Ga", "As", "Ga", "As", "Ga", "As", "Ga", "As", "Ga", "As", "Ga", "As", "Ga", "As", "Ga", "As", "Ga", "As", "Ga", "As", "Ga", "As"], "positions_A": [[7.989, -0.074, 0.968], [7.979, 1.321, 2.889], [1.989, 2.603, 2.887], [1.983, 4.187, 0.997], [7.967, 0.05, 4.852], [7.991, 1.304, 6.84], [1.924, 2.673, 6.81], [1.975, 4.119, 4.825], [7.987, 5.685, 0.986], [7.988, 7.032, 2.915], [1.924, 8.399, 2.805], [1.984, 9.856, 0.951], [7.971, 5.579, 4.767], [7.894, 6.924, 6.814], [2.009, 8.461, 6.817], [1.976, 9.96, 4.684], [3.988, 11.21, 0.964], [3.997, 1.324, 2.863], [5.99, 2.599, 2.858], [5.999, 4.195, 0.984], [4.021, -0.013, 4.771], [3.996, 1.312, 6.827], [6.067, 2.667, 6.805], [6.016, 4.084, 4.803], [3.99, 5.636, 0.928], [3.991, 7.039, 2.929], [6.058, 8.401, 2.857], [5.999, 9.856, 0.988], [4.015, 5.506, 4.838], [4.111, 6.92, 6.824], [6.006, 8.474, 6.865], [6.015, 9.862, 4.838], [7.975, -0.072, 8.78], [7.979, 1.321, 10.687], [1.991, 2.599, 10.689], [1.978, 4.126, 8.775], [7.97, 0.042, 12.657], [7.991, 1.367, 14.634], [1.922, 2.777, 14.69], [1.976, 4.113, 12.617], [7.978, 5.567, 8.839], [7.993, 7.029, 10.679], [1.923, 8.417, 10.624], [1.98, 9.95, 8.852], [7.978, 5.561, 12.529], [7.894, 6.915, 14.583], [2.005, 8.478, 14.682], [1.974, 9.946, 12.525], [4.015, 11.173, 8.83], [4.006, 1.324, 10.68], [5.996, 2.592, 10.689], [6.017, 4.099, 8.782], [4.018, -0.032, 12.582], [3.997, 1.386, 14.608], [6.07, 2.777, 14.701], [6.021, 4.085, 12.613], [4.013, 5.5, 8.794], [3.993, 7.034, 10.701], [6.065, 8.409, 10.627], [6.014, 9.857, 8.765], [4.015, 5.484, 12.612], [4.106, 6.913, 14.602], [6.003, 8.487, 14.663], [6.017, 9.853, 12.617], [-0.018, 0.076, 16.654], [-0.006, 1.515, 18.628], [1.998, 2.92, 18.634], [1.991, 4.254, 16.601], [0.002, 0.073, 20.611], [-0.0, 1.497, 22.607], [1.998, 2.911, 22.622], [2.0, 4.331, 20.63], [-0.001, 0.091, 24.613], [-0.001, 1.505, 26.609], [1.997, 2.919, 26.62], [1.998, 4.324, 24.618], [-0.001, 0.091, 28.603], [-0.003, 1.419, 30.637], [1.994, 2.808, 30.53], [1.999, 4.332, 28.623], [-0.011, 5.627, 16.697], [0.001, 7.154, 18.607], [1.996, 8.576, 18.651], [1.993, 10.031, 16.708], [0.003, 5.747, 20.62], [0.001, 7.154, 22.624], [1.998, 8.565, 22.652], [2.0, 9.965, 20.657], [-0.0, 5.735, 24.617], [-0.0, 7.142, 26.619], [1.997, 8.557, 26.628], [1.997, 9.981, 24.639], [-0.002, 5.753, 28.636], [-0.001, 7.139, 30.648], [1.994, 8.532, 30.569], [1.998, 9.984, 28.612], [4.018, 0.046, 16.698], [4.005, 1.516, 18.644], [5.997, 2.921, 18.673], [6.005, 4.224, 16.634], [3.996, 0.079, 20.624], [3.997, 1.498, 22.619], [5.994, 2.912, 22.63], [5.993, 4.344, 20.649], [3.997, 0.089, 24.62], [3.996, 1.506, 26.612], [5.994, 2.918, 26.621], [5.994, 4.324, 24.623], [3.995, 0.095, 28.605], [3.994, 1.418, 30.642], [5.994, 2.808, 30.525], [5.991, 4.332, 28.62], [4.012, 5.611, 16.69], [3.996, 7.152, 18.596], [5.997, 8.574, 18.608], [6.002, 9.946, 16.586], [3.994, 5.752, 20.614], [3.995, 7.155, 22.619], [5.995, 8.565, 22.629], [5.993, 9.966, 20.623], [3.996, 5.734, 24.609], [3.995, 7.144, 26.606], [5.994, 8.557, 26.627], [5.995, 9.977, 24.629], [3.996, 5.759, 28.62], [3.992, 7.139, 30.631], [5.993, 8.532, 30.588], [5.992, 9.982, 28.62]]}, "run_times": ["r²SCAN+rVV10 relaxation of a strained layer in VASP, 2 runs (4 to 32 atoms): 31 to 1,711 s each on 16 vCPUs (AMD EPYC).", "r²SCAN and HSE06 levels of a strained layer in VASP, 2 runs (4 to 32 atoms): 118 to 1,329 s each on 16 vCPUs (AMD EPYC).", "r²SCAN levels of a strained layer, without and with spin–orbit coupling, in VASP, 2 runs (4 to 32 atoms): 30 to 553 s each on 16 vCPUs (AMD EPYC).", "r²SCAN relaxation of the superlattice in VASP (128 atoms): 2,841 s on 60 vCPUs (AMD EPYC)."]}